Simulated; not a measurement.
{"formula": "TiAu2", "space_group": "I4/mmm", "property": "shifts of the vibrations at Γ with pressure", "method": {"name": "harmonic modes at Γ, from force constants by displacements in r²SCAN, in cells with 2% less and more volume, with the shape and atoms relaxed, in the same magnetic order", "program": "The DFT code, with our own scripts for the modes and their slopes", "known_error": "In our only test on a metal, Sb, the slope was nearly twice the measured one, while in 14 insulators without moments, half of 62 measured slopes, all under 10 cm⁻¹ per GPa, were met within 0.4."}, "notes": ["A Grüneisen parameter is −d ln ν/d ln V, and a slope is that times the frequency over the bulk modulus, both at zero pressure and 0 K.", "In our tests, two codes' Grüneisen parameters differed by up to 0.15 for lines above 170 cm⁻¹, and mostly by up to 0.4 for those from 90 to 150, and none under 90 was compared. For a line near 90 cm⁻¹ that pressure softens fast, they were −5.9 and −4.4.", "The k-points can move a metal's low modes far: in our tests a denser mesh raised one by half in one metal, and made a large imaginary one real in another.", "Wavevectors q are in the reciprocal axes of the conventional cell.", "The values leave out spin–orbit coupling.", "The remaining notes are on the crystal's structure and ground state.", "r²SCAN can give a metal moments that are too large, or that the real one lacks, and can choose the wrong order."], "caution": "Some of these results are doubtful; see the notes after them.", "structure": {"cell": {"a": 3.434, "c": 8.585}, "sites": [["Ti", "2a", 0, 0, 0], ["Au", "4e", 0, 0, 0.3356]], "relaxed_in": "r²SCAN", "starting_structure": "a calculated one from the Materials Project"}, "values": {"highest_mode_slope_cm-1_per_GPa": 3.2, "highest_mode_gruneisen_parameter": 2.32, "least_gruneisen_parameter_of_modes_from_50_cm-1": 2.2, "modes": [{"frequency_cm-1": 115, "symmetry": "Eg", "allowed_in": "Raman", "gruneisen_parameter": 2.7, "slope_cm-1_per_GPa": 1.9, "kinetic_energy_and_motion": "Au 100%"}, {"frequency_cm-1": 151, "symmetry": "A1g", "allowed_in": "Raman", "gruneisen_parameter": 2.2, "slope_cm-1_per_GPa": 2.0, "kinetic_energy_and_motion": "Au 100%"}, {"frequency_cm-1": 180, "symmetry": "Eu", "allowed_in": "infrared", "gruneisen_parameter": 2.34, "slope_cm-1_per_GPa": 2.6, "kinetic_energy_and_motion": "Ti 89%"}, {"frequency_cm-1": 221, "symmetry": "A2u", "allowed_in": "infrared", "gruneisen_parameter": 2.32, "slope_cm-1_per_GPa": 3.2, "kinetic_energy_and_motion": "Ti 89%"}], "bulk_modulus_GPa": 161, "percent_change_of_axes_for_1_percent_of_volume": {"a": 0.36, "c": 0.28}}, "ground_state": {"method": "r²SCAN", "program": "dft", "energy_above_hull_meV_per_atom": 0, "magnetic_order": "antiferromagnetic"}, "notes_on_the_results": {"notes": ["If it's really a metal, free electrons largely hide the infrared lines.", "Its harmonic spectrum, by frozen waves, has a mode of 29i cm⁻¹ at q = (1/2, 1/2, 0), so the crystal may distort at 0 K, and all of this is for the undistorted structure. r²SCAN can invent an imaginary mode in a magnetic metal: in our test it gave a stable ferromagnet (hcp Co) a large one, in two programs."]}, "run_times": {"this_property": ["r²SCAN relaxation in a fixed cell, 5 runs (6 atoms, 784 k-points, spin-polarised): from 12 s (1 step) to 60 s (3 steps) on 16 vCPUs, summing to 2.9 min.", "r²SCAN finite-difference Γ-point phonons with their ground state, 3 runs (6 atoms, 784 k-points, spin-polarised): 1.9 to 2.8 min each on 16 vCPUs (AMD EPYC), summing to 7.2 min.", "Together these used 2.7 vCPU-hours."]}}